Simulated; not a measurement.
{"formula": "CsPbF3", "space_group": "R3c", "property": "elastic stiffness", "method": {"name": "r²SCAN, from the stresses under strains of about 1% with the atoms relaxed, at 0 K", "program": "dft", "known_error": "In our tests of r²SCAN on semiconductors and insulators without moments, the bulk modulus was typically 6% from the measured one (167 crystals), and the shear modulus 4%, mostly too high (57)."}, "notes": ["The constants are the independent ones, in Voigt's notation, with x along a and y in the plane of a and b.", "The first three moduli are a polycrystal's, as Hill's means of Reuss's and Voigt's bounds, and they give the sound speeds and the Debye temperature. The hydrostatic bulk modulus is a single crystal's, in the limit of zero pressure. The minimum conductivity is Cahill's estimate of what vibrations alone would carry in the same solid fully disordered, at high temperature, and isn't the crystal's.", "An elastically stable crystal can still have unstable vibrations.", "The values leave out spin–orbit coupling.", "The remaining notes are on the crystal's structure and ground state.", "Without spin–orbit coupling, the gap in r²SCAN of a halide of Tl or Pb is typically about 10% too narrow.", "With spin–orbit coupling a gap in r²SCAN is usually too narrow, so it needn't be nearer the real one than the gap without."], "values": {"bulk_modulus_GPa": 33.0, "shear_modulus_GPa": 6.9, "young_modulus_GPa": 19.3, "poisson_ratio": 0.4, "elastically_stable": true, "elastic_constants_GPa": {"C11": 47.4, "C12": 38.5, "C13": 23.1, "C33": 39.8, "C44": 8.1, "C14": -0.4}, "density_g_per_cm3": 5.97, "hydrostatic_bulk_modulus_GPa": 32.2, "bulk_modulus_bounds_GPa": [32.2, 33.8], "shear_modulus_bounds_GPa": [6.3, 7.4], "universal_anisotropy_index": 0.94, "bulk_over_shear_modulus": 4.79, "young_moduli_along_x_y_z_GPa": [15.4, 15.4, 27.4], "linear_compressibilities_along_x_y_z_per_TPa": [7.1, 7.1, 16.9], "longitudinal_sound_speed_km_per_s": 2.66, "transverse_sound_speed_km_per_s": 1.07, "mean_sound_speed_km_per_s": 1.22, "debye_temperature_K": 129, "minimum_lattice_thermal_conductivity_W_per_m_K": 0.34}, "measured": ["Measured on CsPbF3 (Pm-3m): density 6 g/cm³."], "structure": {"cell": {"a": 6.911, "c": 16.019}, "sites": [["Cs", "6a", 0, 0, 0], ["Pb", "6a", 0, 0, 0.2495], ["F", "18b", 0.04, 0.4622, 0.008]], "relaxed_in": "r²SCAN", "starting_structure": "a measured one from the Crystallography Open Database"}, "ground_state": {"method": "r²SCAN", "program": "dft", "energy_above_hull_meV_per_atom": 0, "magnetic_order": "none"}, "run_times": {"this_property": ["r²SCAN relaxation in a fixed cell for the elastic constants, 4 runs (10 atoms, 108 k-points): from 10 s (5 steps) to 60 s (6 steps) on 16 vCPUs, summing to 94 s.", "r²SCAN relaxation in a fixed cell for the elastic constants (10 atoms, 108 k-points, 1 step): 10 s on 4 vCPUs (Intel Xeon 6975P-C).", "Together these used 26 vCPU-minutes."]}}